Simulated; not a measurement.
{"formula": "Ba2Zn5Ge3", "space_group": "Ibam", "property": "relaxed structure and formation energy", "method": {"name": "r²SCAN", "program": "dft", "known_error": "On alloys and other crystals with few anions or none in our tests, it missed measured formation enthalpies by 0.05 eV per atom and volumes by 1.5% on average. Its competing phases and elements may have used any of our builds. Put on one zero, their energies agreed within 0.13 meV per atom in nine of ten, but about one magnetic run in fifty ended in another state."}, "notes": ["A learned potential took the relaxation's first steps, and DFT finished it. No distortion of lower symmetry was looked for, except any that an order of spins or orbitals brings, so the crystal may be unstable against one.", "The hull is built from a list of measured and predicted phases of these elements, in the same method. Most of those were relaxed by a learned potential and then loosely by DFT, which in a few left the potential's cell as it was.", "The states at the Fermi level are averaged over about 0.1 eV.", "A label such as Zn1 counts that element's sites, in the structure's order.", "The formation energy is relative to bcc Ba, hcp Zn and diamond Ge.", "Our list of phases has no other structure of this formula, so none was compared."], "values": {"formation_energy_eV_per_atom": -0.413, "energy_above_hull_meV_per_atom": 16, "cohesive_energy_eV_per_atom": 2.72, "band_gap_eV": 0.0, "states_at_fermi_level_per_eV_per_atom": 0.3, "unenhanced_sommerfeld_coefficient_mJ_per_K2_per_mol_of_atoms": 0.71, "density_g_per_cm3": 6.32, "volume_Å3_per_atom": 21.53, "magnetic_order": "none", "dimensions_of_bonding": 3, "is_polar": false, "nearest_neighbours_Å": {"Zn–Ge": 2.58, "Ba–Zn": 3.41}, "neighbours": {"Ba": "10 Zn at 3.41 to 3.56 Å and 6 Ge (2 at 3.41, 1 at 3.42 and 3 at 3.43 Å)", "Zn1": "4 Ge at 2.65 Å, 4 Zn (2 at 3.03 and 2 at 3.14 Å) and 4 Ba at 3.56 Å", "Zn2": "2 Ge at 2.58 Å, 5 Zn (2 at 2.66, 1 at 3.03 and 2 at 3.14 Å) and 4 Ba (2 at 3.50 and 2 at 3.52 Å) [1 more Ge at 3.35 Å]", "Zn3": "3 Ge (2 at 2.60 and 1 at 2.64 Å), 2 Zn at 2.66 Å and 4 Ba (2 at 3.41, 1 at 3.47 and 1 at 3.50 Å)", "Ge1": "4 Zn at 2.60 Å, 2 Ge at 3.14 Å and 4 Ba at 3.43 Å [2 more Zn at 3.35 Å]", "Ge2": "5 Zn (2 at 2.58, 1 at 2.64 and 2 at 2.65 Å) and 4 Ba (2 at 3.41, 1 at 3.42 and 1 at 3.43 Å)"}, "lowest_mixture_of_other_formulas": [{"formula": "BaZn2Ge2", "space_group": "I4/mmm", "share_of_atoms": 0.45, "formation_energy_eV_per_atom": -0.446, "structure_is_from": "the Materials Project"}, {"formula": "BaZn13", "space_group": "Fm-3c", "share_of_atoms": 0.28, "formation_energy_eV_per_atom": -0.216, "structure_is_from": "the Materials Project"}, {"formula": "Ba3Zn2Ge4", "space_group": "C2/m", "share_of_atoms": 0.27, "formation_energy_eV_per_atom": -0.62, "structure_is_from": "Alexandria"}], "energy_above_that_mixture_meV_per_atom": 16}, "structure": {"cell": {"a": 10.744, "b": 12.753, "c": 6.286}, "sites": [["Ba", "8j", 0.2423, 0.3759, 0], ["Zn", "4a", 0, 0, 0.25], ["Zn", "8g", 0, 0.2372, 0.25], ["Zn", "8j", 0.1196, 0.6275, 0], ["Ge", "4b", 0.5, 0, 0.25], ["Ge", "8j", 0.1346, 0.1236, 0]], "relaxed_in": "r²SCAN", "before_relaxation": {"source": "a calculated one from the Alexandria database", "space_group": "Ibam", "cell": {"a": 10.784, "b": 12.876, "c": 6.399}, "sites": [["Ba", "8j", 0.2425, 0.376, 0], ["Zn", "4a", 0, 0, 0.25], ["Zn", "8g", 0, 0.2384, 0.25], ["Zn", "8j", 0.1206, 0.6281, 0], ["Ge", "4b", 0.5, 0, 0.25], ["Ge", "8j", 0.1343, 0.1236, 0]]}}, "notes_on_the_results": {"notes": ["The relaxed crystal is itself among the listed phases, one from Alexandria.", "No lower state came from starting with parallel spins."]}, "run_times": {"relaxation_and_ground_state": ["The learned potential PET-MAD, first guess at the structure, which DFT may not use (20 atoms): 17 s on 4 vCPUs (AMD EPYC).", "r²SCAN single point, 2 runs (20 atoms): 10 s (24 k-points, spin-polarised) and 24 s (256 k-points) on 16 vCPUs.", "r²SCAN single point, 3 runs (20 atoms, 96 k-points, light settings): from 13 s to 77 s (spin-polarised) on 4 vCPUs, summing to 2.1 min.", "r²SCAN relaxation (20 atoms, 96 k-points, 5 steps): 62 s on 4 vCPUs (Intel Xeon 6975P-C).", "r²SCAN relaxation (20 atoms, 256 k-points, 4 steps): 4 s on one H100 GPU.", "r²SCAN single point with band energies (20 atoms, 135 k-points, bands at 117 k-points): 65 s on 4 vCPUs (Intel Xeon 6975P-C).", "Together these used 27 vCPU-minutes and 4 s of an H100."]}}